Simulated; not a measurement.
{"formula": "ThAu", "space_group": "Cmcm", "property": "Bader charges", "method": {"name": "r²SCAN, with Bader's analysis of the density", "program": "our DFT code", "known_error": "In our tests on over 100 crystals, our DFT code's and VASP's mean charges of an element differed by 0.01 e in the median, and by about 0.3 e at most, in perchlorates, where our DFT code's match a calculation with all the electrons."}, "notes": ["A Bader charge is not an oxidation state: in a salt it's usually smaller, and in an alloy it also counts how the atoms share the space.", "Our own script averages the atoms' charges, and gives any maximum of the density on a bond between two like atoms of a non-metal or metalloid to those atoms.", "Electrons between the atoms, as in an electride, count as an atom's unless the density has a maximum there.", "The values leave out spin–orbit coupling."], "caution": "The crystal's structure or ground state is in some doubt; see the notes after the results.", "structure": {"cell": {"a": 3.891, "b": 11.809, "c": 4.588}, "sites": [["Th", "4c", 0, 0.1445, 0.25], ["Au", "4c", 0, 0.4209, 0.25]], "relaxed_in": "r²SCAN", "starting_structure": "a calculated one from the Materials Project"}, "values": {"mean_charges_e": {"Th": 1.61, "Au": -1.61}, "mean_basin_volumes_Å3": {"Th": 25.0, "Au": 27.7}}, "ground_state": {"method": "r²SCAN", "program": "our DFT code", "energy_above_hull_meV_per_atom": 0, "magnetic_order": "ferromagnetic", "kind_of_order_is_decided_in_this_method": false}, "notes_on_the_results": {"notes": ["The remaining notes are on the crystal's structure and ground state.", "The magnetic order is undecided, since the lowest states are too close to rank with confidence. DFT often gives a metal weak moments that the real one lacks, so this one's may not be real.", "The moments vanish in a run with spin–orbit coupling, so the magnetic order that is given may exist only without it."]}, "run_times": {"this_property": ["Our DFT code, r²SCAN single point with Bader charges (4 atoms, 1,920 k-points, spin-polarised): 51 s on 16 vCPUs (AMD EPYC)."]}}